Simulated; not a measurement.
{"material": "amorphous Si₅₈N₂₆H₁₆ at 2.060 g/cm³", "family": "covalent amorphous films", "design": {"base": "Si", "second": "N", "second_percent": 26, "third": "H", "third_percent": 16, "fourth": null, "fourth_percent": 0, "packing": 82}, "nominal_atomic_percent": {"H": 16.0, "N": 26.0, "Si": 58.0}, "method": "One cell of this glass, which learned potentials quenched from the melt and DFT then relaxed. One cell's values scatter about the glass's. Springs hindered gas molecules from forming while it was hot, and where there is Si they also hinder any O from bonding to C or H. The density is an input. So fast a quench leaves far more dangling bonds than a real film has, and the composition may really crystallise or unmix. VASP then calculated the cells in r²SCAN+rVV10 at one k-point, without spin. A cell counts as relaxed if no force is over 0.15 eV/Å. A learned potential proposes how the ions follow a strain or a field, and directions in which it slides are pinned. That can leave one cell's modulus a fifth too high. The moduli are Voigt's averages, an upper bound. Neighbours are counted within 0.4 Å of the sum of their covalent radii but not across four-membered rings, and their means are over the atoms other than hydrogen. The mean bond length averages each kind of bond's median, and leaves out bonds to hydrogen. The formation energy is from the elements' crystals and molecules, whose runs had their own cutoff and k-meshes, with no correction. The electrons' responses are plain r²SCAN's. The spectrum is of independent electrons on a finer mesh, with the empty bands raised by HSE06's shift. The index is at 633 nm, from ε∞ in a finite field, with that spectrum's dispersion. A defect's absorption can pull a cell's index below √ε∞.", "check_against_measurements": {"summary": "Against measurements on deposited films, at their measured densities, this method's mean error, and its root-mean-square error in a change, were: Young's modulus 15% high and 31% (9 cases, and 4 with no value); index 31% high and 76% (10 cases, and 7 with no value); dielectric constant κ 4% low and 23% (13 cases, and 1 with no value). Over amorphous materials of all sorts, they were 1% high and 2% for 50 bond lengths, and 1% high and 13% for 53 coordination numbers. The index did no better than predicting no change. No formation energy or thermal conductivity was compared.", "properties": {"Young's modulus": {"bar": "missed, with an error in a change of 31%, against a bar of 22% and 143% for predicting no change", "least_change_taken_as_resolved": "37%"}, "dielectric constant κ": {"bar": "missed, with an error in a change of 23%, against a bar of 15% and 40% for predicting no change", "least_change_taken_as_resolved": "27%"}, "mean bond length": {"bar": "missed, with an error in a change of 2.7% among films, against a bar of 2% and 22% for predicting no change", "least_change_taken_as_resolved": "4%"}, "mean coordination number": {"bar": "missed, with an error in a change of 13% (15% among films), against a bar of 10% and 69% for predicting no change", "least_change_taken_as_resolved": "17%"}}, "failed": {"refractive index": "an error in a change of 76%, against a bar of 3.5% and 18% for predicting no change"}}, "atoms_in_the_cell": {"H": 18, "N": 30, "Si": 66}, "density_g_per_cm3": 2.06, "youngs_modulus_gpa": 85.994, "mean_coordination": 3.677, "mean_bond_length_angstrom": 2.052, "formation_energy_ev_per_atom": -0.321, "pressure_gpa": -0.947, "bulk_modulus_gpa": 54.919, "shear_modulus_gpa": 34.702, "hse06_gap_between_levels_at_gamma_ev": 0.728, "failures": ["It gave no response to a field. Its ε∞ was very uneven or far too large, as a level in the gap can make it, and is left out."], "structure_from_the_learned_potential": {"cubic_cell_side_angstrom": 12.271, "positions_angstrom": {"H": [[0.603, 1.539, 2.688], [0.203, 10.857, 0.668], [8.318, 2.46, 3.438], [2.728, 11.763, 10.266], [6.774, 2.566, 11.354], [6.438, 3.733, 8.098], [10.278, 11.91, 3.606], [4.665, 10.682, 3.27], [4.006, 1.655, 0.538], [0.418, 0.331, 11.567], [5.379, 11.156, 10.682], [4.182, 1.648, 4.095], [9.728, 12.216, 11.628], [7.339, 0.201, 11.102], [1.379, 11.09, 3.856], [5.184, 2.592, 6.54], [7.661, 12.081, 4.529], [0.26, 10.842, 10.738]], "N": [[2.218, 2.4, 11.026], [1.47, 11.072, 6.933], [7.918, 2.872, 6.022], [8.301, 0.292, 5.143], [4.891, 8.052, 6.561], [12.059, 1.029, 11.197], [6.459, 0.582, 7.349], [0.037, 3.961, 5.273], [8.567, 10.742, 7.434], [9.587, 4.514, 4.347], [3.533, 0.652, 6.937], [0.495, 10.873, 4.312], [7.036, 2.906, 10.434], [2.71, 3.178, 5.648], [9.88, 2.095, 10.06], [10.657, 11.7, 9.234], [10.43, 1.919, 4.967], [4.583, 2.233, 9.075], [0.8, 1.188, 5.827], [3.343, 9.951, 8.051], [11.412, 2.604, 7.599], [5.057, 7.98, 9.383], [9.145, 1.043, 7.608], [11.912, 5.774, 3.171], [1.887, 2.347, 8.227], [5.965, 10.096, 7.497], [8.887, 3.751, 8.543], [2.828, 0.064, 9.436], [10.909, 11.687, 6.208], [5.261, 5.055, 9.9]], "Si": [[10.074, 6.868, 10.924], [2.847, 11.608, 7.882], [9.174, 7.459, 7.726], [8.691, 3.387, 10.266], [8.612, 9.299, 6.414], [7.832, 1.211, 6.524], [2.849, 2.597, 0.387], [1.577, 2.632, 2.412], [11.387, 7.233, 5.614], [8.668, 7.571, 2.892], [2.153, 6.326, 1.588], [11.798, 2.41, 5.884], [10.166, 9.128, 11.654], [5.377, 6.237, 6.784], [0.908, 7.857, 0.275], [6.336, 8.013, 2.666], [7.786, 6.158, 1.004], [11.676, 4.194, 0.1], [4.989, 9.424, 4.011], [1.955, 9.39, 7.113], [9.988, 8.798, 4.48], [0.046, 6.112, 11.223], [2.001, 6.019, 9.932], [6.245, 9.236, 5.996], [11.498, 6.951, 7.887], [9.042, 2.922, 4.627], [11.806, 9.593, 1.103], [7.876, 4.109, 7.227], [10.529, 0.594, 10.574], [0.518, 4.749, 2.057], [11.957, 9.545, 3.476], [11.181, 5.145, 4.613], [3.312, 2.855, 4.022], [9.406, 4.903, 12.007], [2.244, 1.812, 6.612], [3.439, 8.245, 5.42], [6.845, 11.261, 10.406], [6.451, 5.637, 2.929], [0.984, 5.349, 7.936], [1.653, 4.588, 5.744], [4.412, 7.944, 11.033], [2.905, 1.8, 9.528], [0.453, 8.697, 8.776], [4.061, 5.644, 11.017], [2.036, 8.29, 10.566], [9.926, 11.784, 7.673], [5.948, 6.471, 9.052], [7.86, 9.314, 11.219], [5.719, 3.463, 9.479], [2.702, 6.275, 4.296], [7.683, 6.22, 6.427], [4.978, 1.477, 7.469], [9.909, 2.363, 8.348], [11.436, 10.265, 9.914], [8.324, 5.749, 4.29], [6.4, 8.048, 0.273], [4.761, 9.038, 8.078], [10.006, 0.234, 4.916], [0.542, 7.214, 3.781], [3.681, 4.74, 0.815], [0.35, 11.754, 5.85], [0.432, 2.608, 10.918], [0.425, 3.211, 8.635], [4.289, 4.803, 3.115], [7.017, 11.302, 8.072], [8.08, 7.442, 9.751]]}}, "structure_relaxed_by_dft": {"cubic_cell_side_angstrom": 12.271, "positions_angstrom": {"H": [[0.52, 1.651, 2.665], [0.236, 10.852, 0.661], [8.315, 2.465, 3.435], [2.697, 11.78, 10.269], [6.926, 1.88, 10.711], [6.388, 3.769, 8.053], [10.256, 11.885, 3.584], [4.74, 10.726, 3.357], [3.921, 1.546, 0.51], [0.399, 0.37, 11.58], [5.35, 11.088, 10.659], [4.073, 1.52, 4.121], [9.706, 12.202, 11.619], [7.251, 0.167, 11.177], [1.36, 11.193, 3.82], [5.198, 2.599, 6.536], [7.648, 12.081, 4.537], [0.296, 10.865, 10.717]], "N": [[2.191, 2.427, 11.021], [1.463, 11.073, 6.926], [7.929, 2.878, 6.03], [8.295, 0.286, 5.151], [4.874, 8.038, 6.584], [12.04, 1.058, 11.187], [6.463, 0.583, 7.38], [0.049, 3.984, 5.268], [8.564, 10.762, 7.447], [9.614, 4.522, 4.371], [3.53, 0.658, 6.947], [0.493, 10.931, 4.292], [7.028, 2.847, 10.406], [2.706, 3.179, 5.633], [9.854, 2.1, 10.06], [10.665, 11.709, 9.233], [10.427, 1.915, 4.967], [4.575, 2.238, 9.079], [0.797, 1.204, 5.844], [3.332, 9.963, 8.052], [11.41, 2.62, 7.596], [5.023, 7.962, 9.393], [9.15, 1.053, 7.61], [11.968, 5.836, 3.176], [1.88, 2.359, 8.225], [5.978, 10.073, 7.548], [8.876, 3.777, 8.545], [2.816, 0.077, 9.439], [10.91, 11.694, 6.205], [5.321, 5.069, 9.931]], "Si": [[10.038, 6.862, 10.883], [2.831, 11.617, 7.889], [9.16, 7.47, 7.779], [8.684, 3.396, 10.276], [8.611, 9.309, 6.435], [7.833, 1.213, 6.528], [2.84, 2.576, 0.395], [1.547, 2.705, 2.399], [11.314, 7.228, 5.645], [8.64, 7.609, 2.941], [2.312, 6.478, 1.585], [11.797, 2.431, 5.874], [10.196, 9.119, 11.63], [5.363, 6.213, 6.774], [0.864, 7.825, 0.252], [6.296, 7.974, 2.687], [7.836, 6.142, 1.079], [11.722, 4.292, 0.083], [4.998, 9.423, 4.035], [1.957, 9.388, 7.086], [10.003, 8.831, 4.509], [0.03, 6.157, 11.102], [2.05, 5.987, 9.894], [6.234, 9.218, 6.033], [11.474, 6.954, 7.913], [9.047, 2.93, 4.625], [11.801, 9.599, 1.086], [7.839, 4.108, 7.237], [10.517, 0.603, 10.578], [0.627, 4.889, 2.02], [11.964, 9.572, 3.479], [11.209, 5.169, 4.594], [3.304, 2.794, 4.004], [9.407, 4.917, 12.015], [2.246, 1.827, 6.613], [3.423, 8.22, 5.402], [6.827, 11.216, 10.437], [6.479, 5.597, 2.974], [0.979, 5.354, 7.913], [1.685, 4.622, 5.718], [4.433, 7.947, 11.073], [2.889, 1.818, 9.533], [0.461, 8.699, 8.752], [4.094, 5.632, 11.068], [2.018, 8.226, 10.547], [9.935, 11.8, 7.671], [5.955, 6.486, 9.039], [7.871, 9.296, 11.26], [5.704, 3.459, 9.522], [2.718, 6.281, 4.21], [7.674, 6.238, 6.45], [4.978, 1.485, 7.471], [9.905, 2.384, 8.341], [11.471, 10.28, 9.899], [8.354, 5.772, 4.323], [6.42, 7.995, 0.301], [4.74, 9.037, 8.105], [10.001, 0.225, 4.899], [0.567, 7.277, 3.9], [3.713, 4.696, 0.843], [0.351, 11.775, 5.842], [0.413, 2.644, 10.921], [0.425, 3.233, 8.626], [4.357, 4.703, 3.119], [7.016, 11.3, 8.104], [8.032, 7.442, 9.778]]}}, "run_times": ["melt and quenches on learned NEPs in LAMMPS, and an anneal on PET-MAD-S 1.6, 6 runs (110 to 114 atoms): 5,683 to 6,006 s each on 4 vCPUs (AMD EPYC).", "r²SCAN+rVV10 relaxation in VASP, 6 runs (110 to 114 atoms): 829 to 2,116 s each on 16 vCPUs (AMD EPYC, Intel Xeon).", "r²SCAN response to a field in VASP, 4 runs (110 to 114 atoms): 1,543 to 2,885 s each on 16 vCPUs (AMD EPYC, Intel Xeon).", "r²SCAN+rVV10 force constants in VASP, 4 runs (110 to 114 atoms): 817 to 1,521 s each on 16 vCPUs (AMD EPYC, Intel Xeon).", "r²SCAN+rVV10 elastic constants in VASP, 6 runs (110 to 114 atoms): 978 to 2,157 s each on 16 vCPUs (AMD EPYC, Intel Xeon).", "HSE06 levels in VASP, 4 runs (110 to 114 atoms): 136 to 164 s each on 16 vCPUs (AMD EPYC, Intel Xeon).", "r²SCAN optical spectrum in VASP, 4 runs (110 to 114 atoms): 460 to 869 s each on 16 vCPUs (AMD EPYC, Intel Xeon).", "r²SCAN response to a field in VASP (again, by damped steps, as the Born charges had missed their sum rule), 3 runs (110 to 114 atoms): 2,814 to 6,031 s each on 16 vCPUs (AMD EPYC, Intel Xeon)."]}